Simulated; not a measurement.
{"formula": "Rb3CdNi2F9", "space_group": "P-3m1", "property": "refractive index and optical absorption", "method": {"name": "r²SCAN+U by independent particles, moved to HSE06's gap, without excitons, local fields, phonons or spin–orbit coupling", "program": "dft", "known_error": "We have no test on magnets, and in our tests on 54 other crystals with direct gaps over 1.2 eV, it missed the refractive index measured below the gap by 3% on average."}, "notes": ["In a magnet one shift for all transitions is crude, and those within an ion's own shell, which colour many such crystals, are missing.", "The onsets share the error of HSE06's gap. In our tests on 44 magnetic insulators of 3d metals, HSE06 missed the measured gap, mostly an edge of absorption, by 0.7 eV on average, and was usually too wide.", "The remaining notes are on the crystal's structure and ground state.", "In our tests on five chlorides and bromides, the gap in r²SCAN with a U was up to 1.5 eV too narrow. We have tested no fluoride, whose gap may be several eV too narrow.", "r²SCAN+U can choose the wrong magnetic order, or give one to a crystal that really has none."], "structure": {"cell": {"a": 5.908, "c": 7.259}, "sites": [["Rb", "1a", 0, 0, 0], ["Rb", "2d", "1/3", "2/3", 0.3296], ["Cd", "1b", 0, 0, 0.5], ["Ni", "2d", "1/3", "2/3", 0.8432], ["F", "3e", 0.5, 0, 0], ["F", "6i", 0.175, 0.825, 0.6795]], "relaxed_in": "r²SCAN+U (U = 2.4 eV on Ni)", "starting_structure": "a calculated one from the Alexandria database"}, "values": {"refractive_index_at_long_wavelengths": 1.54, "electronic_permittivity": 2.38, "refractive_index_at_589_nm": 1.55, "refractive_index_at_589_nm_by_polarisation": {"across c": 1.55, "along c": 1.56}, "birefringence_at_long_wavelengths": 0.001, "birefringence_at_589_nm": 0.002, "abbe_number": 69, "onset_of_direct_absorption_at_1_per_μm_eV": 6.16, "onset_above_band_gap_eV": 0.15, "onset_of_direct_absorption_at_10_per_μm_eV": 6.53, "direct_absorption_at_589_nm_per_μm": 0, "efficiency_of_an_ideal_solar_cell_0.5_μm_thick_by_direct_absorption_percent": 0.0}, "ground_state": {"method": "r²SCAN+U", "program": "dft", "energy_above_hull_meV_per_atom": 0, "magnetic_order": "antiferromagnetic"}, "notes_on_the_results": {"notes": ["Every transition is moved up by 0.93 eV, which makes the least direct gap 6.04 eV, as in HSE06. That is also its band gap, to within 0.02 eV.", "The transition across r²SCAN+U's least direct gap, at Γ, is forbidden or nearly so: its Kane energy 2|p|²/m is under 0.01 eV. The first transition at that point whose mean Kane energy is 1 eV or more lies 0.53 eV higher.", "The polarisations' onsets lie close together: their spread, from where one reaches 1 per μm to where all do, is 0.06 eV.", "Up to 13 eV, the mean ε₂, smoothed by 0.1 eV, has 5 peaks, of which the lowest in energy and the most prominent are 1.1 at 6.6 eV, 1.3 at 7.8 eV, 1.4 at 10.7 eV and 1.6 at 12.6 eV."]}, "run_times": {"this_property": ["HSE06 single point with band energies (15 atoms, 36 k-points, bands at 4 k-points, spin-polarised): 61 s on 16 vCPUs (Intel Xeon).", "r²SCAN+U single point with independent-particle optics (15 atoms, 240 k-points, 130 bands, k·p interpolation between the k-points, spin-polarised): 44 s on 16 vCPUs (AMD EPYC).", "r²SCAN+U single point with independent-particle optics (15 atoms, 240 k-points, 1 k-point for the optics, 40 empty bands, spin-polarised): 23 s on 16 vCPUs (AMD EPYC).", "Together these used 34 vCPU-minutes."]}}